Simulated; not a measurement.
{"formula": "CoPt", "space_group": "Cmcm", "property": "orbital make-up of the electronic states", "method": {"name": "r²SCAN, with Löwdin's projections of the states", "program": "our DFT code", "known_error": "In our tests on 61 crystals, our DFT code and VASP agreed within 0.05 eV on a centre and 1 point on a share nine times in ten, but another choice of orbitals often changes a share by 10 to 60% of itself, and typically moves a centre by 0.1 eV, or by 0.3 for an early metal's d and 0.7 for a metal's p."}, "notes": ["Our DFT code projects the states on free atoms' orbitals, made orthogonal by Löwdin's method, and our own script averages over energy, so counts and shares are approximate.", "A shell's centre is the mean energy of the middle 80% of its filled states, over all its element's atoms, and its marks are the means around their 10% and 90% points. Its count includes its share of the bonds, so a formally empty shell has one too.", "Energies are from the Fermi level, and states are counted down to −12 eV. A shell may have gaps between its marks, so its centre is a mean and needn't be a level. Weight in a distant band can pull a mark far out, and the centre too.", "Densities of states are of both spins, and are converged to about 5%, except beside narrow peaks and in dips. Those at the Fermi level are averaged over about 0.1 eV, so beside a steep edge they take in its tail.", "The rest of the states lies in shells that aren't named, such as most elements' outer s, or in no orbital, as between the atoms. Most metals' empty p shells aren't projected on, so their neighbours' counts and shares take in part of that weight.", "These states are calculated without spin–orbit coupling, which would split Pt 5d.", "The remaining notes are on the crystal's structure and ground state.", "r²SCAN puts the magnetic metals Cr, Fe and Co too low in energy beside many of their compounds, so one that has been made can seem unstable, most of all where that element is among its competing phases.", "r²SCAN can give a metal moments that are too large, or that the real one lacks, and can choose the wrong order."], "caution": "The crystal's structure or ground state is in some doubt; see the notes after the results.", "values": {"filled_shells": {"Co 3d": {"electrons_per_atom": 7.6, "centre_eV": -3.08, "lower_mark_eV": -5.4, "upper_mark_eV": -0.9}, "Pt 5d": {"electrons_per_atom": 9.0, "centre_eV": -3.84, "lower_mark_eV": -6.3, "upper_mark_eV": -1.3}}, "states_at_the_fermi_level_per_eV_per_atom": 0.61, "mean_states_per_eV_per_atom_in_ranges_from_the_fermi_level": {"−1.5 to 0 eV": 0.94, "−0.3 to 0 eV": 0.57, "0 to 0.3 eV": 0.92, "0 to 1.5 eV": 0.97}, "shares_at_the_fermi_level_percent": {"Co 3d": 61, "Pt 5d": 24, "the rest": 14}, "states_at_the_fermi_level_per_eV_per_atom_of_its_element": {"Co 3d": 0.74, "Pt 5d": 0.29}}, "structure": {"cell": {"a": 2.682, "b": 9.805, "c": 4.053}, "sites": [["Co", "4c", 0, 0.0648, 0.25], ["Pt", "4c", 0, 0.3307, 0.25]], "relaxed_in": "r²SCAN", "starting_structure": "a calculated one from the Alexandria database"}, "ground_state": {"method": "r²SCAN", "program": "our DFT code", "energy_above_hull_meV_per_atom": 24, "magnetic_order": "ferromagnetic"}, "notes_on_the_results": {"notes": ["Within 1.5 eV of the Fermi level the density of states, per eV and atom and averaged over about 0.1 eV, is highest (1.55) at −1.25 eV. Within 1.5 eV of the Fermi level it is lowest (0.35) at the upper end of that range.", "The remaining notes are on the crystal's structure and ground state.", "Another structure of this formula, a measured one (COD 1525472) in space group P4/mmm, lies 22 meV per atom below the crystal."]}, "run_times": {"this_property": ["Our DFT code, r²SCAN single point with density of states (4 atoms, 1,764 k-points, 10,000-point k-mesh for the density of states, spin-polarised): 41 s on 16 vCPUs (AMD EPYC)."]}}